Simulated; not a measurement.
{"formula": "EuTa2O6", "space_group": "Pnma", "property": "magnetic ordering temperature, exchange couplings and magnons", "method": {"name": "r²SCAN+U (U = 5.4 eV on Eu) linear response, with a classical Monte Carlo", "program": "The DFT code and UppASD 6.0.2", "known_error": "It gave 0.5 to 2.9 times the measured one, and came within a quarter for none."}, "notes": ["The spins are turned slightly, with all the electrons free to relax, and the energy is mapped on E = −Σ J e·e over pairs of unit vectors, so a positive J favours parallel spins.", "The magnons are from linear spin-wave theory without anisotropy.", "The Curie–Weiss temperature is much rougher than an ordering temperature, and can have the wrong sign where couplings compete.", "A coupling's neighbours are the number of such pairs that an atom of its first site has, on average.", "With the same couplings, quantum spins S would have mean-field and Curie–Weiss temperatures (S + 1)/S times as large as these classical ones.", "The model leaves out the spins' dipolar energy, which matters where they order at a few kelvin.", "With a U the couplings and magnons may still be too strong. Classical spins order too low, which can hide that in the temperature.", "The values leave out spin–orbit coupling.", "The remaining notes are on the crystal's structure and ground state.", "r²SCAN can make the volume of a compound of divalent Eu 5% too small.", "r²SCAN puts europium's filled 4f states too high, so the real gap may be much wider than r²SCAN's.", "The ground state's band edges weren't searched for again with spin–orbit coupling, so its gap with that may be too wide. The ground state's two gaps alone don't show whether spin–orbit coupling has inverted the bands.", "r²SCAN can choose the wrong magnetic order, or give one to a crystal that really has none."], "values": {"neel_temperature_K": 1.6, "mean_field_temperature_K": 3.7, "curie_weiss_temperature_K": -2.7, "model_keeps_the_order": true, "magnon_bandwidth_meV": 0.3, "fastest_magnon_speed_km_per_s": 0.13, "slowest_magnon_speed_km_per_s": 0.05, "mean_spins_with_what_they_induce_μB": {"Eu": 7.0}, "chief_couplings": [{"pair": "Eu–Eu", "distance_Å": 3.96, "neighbours": 2, "spins": "opposed", "J_meV": -0.43}, {"pair": "Eu–Eu", "distance_Å": 5.52, "neighbours": 2, "spins": "parallel", "J_meV": 0.05}, {"pair": "Eu–Eu", "distance_Å": 6.59, "neighbours": 4, "spins": "parallel", "J_meV": 0.01}, {"pair": "Eu–Eu", "distance_Å": 7.17, "neighbours": 2, "spins": "opposed", "J_meV": 0.02}]}, "structure": {"cell": {"a": 11.095, "b": 7.63, "c": 5.518}, "sites": [["Eu", "4c", 0.0425, 0.25, 0.0431], ["Ta", "8d", 0.1417, 0.5038, 0.54], ["O", "4c", 0.1458, 0.25, 0.4612], ["O", "4c", 0.3732, 0.25, 0.1428], ["O", "8d", 0.0238, 0.5373, 0.2774], ["O", "8d", 0.2122, 0.0518, 0.8665]], "relaxed_in": "r²SCAN", "starting_structure": "a measured one from the Crystallography Open Database"}, "ground_state": {"method": "r²SCAN", "program": "dft", "energy_above_hull_meV_per_atom": 0, "magnetic_order": "antiferromagnetic"}, "notes_on_the_results": {"notes": ["Europium's couplings are weak, so they can be sensitive to the PAW data, to the U, and to the orbitals on which that acts, which here are orthogonalised pseudo-atomic ones.", "In this calculation it is an insulator.", "All of one atom's couplings add up to: Eu +0.96 meV. In such a sum each counts as positive where it favours this order. The model fades them out between 7 and 14 Å, and each sum is of the faded ones, though the chief couplings are given whole. In the model, parallel spins lie 0.83 meV per spin above this order, with the structure held.", "In the model this order is stable against every small turn, so no spiral, canting or other order lies lower.", "The response is on a k-mesh of 54 points, with a smearing of 0.05 eV."]}, "run_times": {"this_property": ["r²SCAN+U single point (36 atoms, 36 k-points, spin-polarised, light settings): 11 s on 16 vCPUs (AMD EPYC).", "r²SCAN+U single point with exchange couplings (36 atoms, 54 k-points, spin-polarised): 20 min on 16 vCPUs (Intel Xeon).", "UppASD, classical Heisenberg Monte Carlo temperature scan with the model's ground state and spin waves (4 spins and 200 couplings per cell, supercells of some thousands of spins): 73 s on 2 vCPUs (Intel Xeon).", "Together these used 5.4 vCPU-hours."]}}